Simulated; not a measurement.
{"material": "amorphous SiO₂/largely crystalline HfO₂ with an oxide layer of 75% Y and 25% Ga", "family": "dipole layers between amorphous silica and largely crystalline hafnia", "design": {"dopant": "Ga", "codopant": "Y", "share": 75}, "added_cations_1e14_per_cm2": {"Ga": 1.81, "Y": 5.44}, "method": "Learned potentials made this structure. NEP89 quenched the two films, and PET-MAD relaxed them, and then, with every mass set to 25 u, melted the middle of the stack at 5000 K, held it at 3200 K for 4.5 ps, cooled it to 1400 K in 9 ps and then to 100 K, and relaxed it. r²SCAN at 500 eV (PAW, Γ point, dipole correction) then relaxed it for up to 12 steps, towards 0.12 eV/Å. Atoms tagged 0 stayed where the potentials put them, and those tagged 2 moved as one body. The undoped stacks' and crystalline oxides' values were calculated beforehand in the DFT code, with the same PAW files. A threshold shift is the vacuum step of a blank, which is the same stack with a layer of HfO₂, less this stack's.", "check_against_measurements": "This method missed its check: for six elements, differences between mean shifts were 0.32 V off, where 0.25 was allowed and predicting no change gives 0.44. That supports a large change's direction, and not its size. The other quantities are unchecked. No measured shift was compared for Ga. Measured with Y alone, in other stacks: −0.14 V for 0.1 nm of its oxide, and −0.22 V for 0.7 nm (Zheng et al., IEEE Transactions on Electron Devices, 2022).", "limits": "There is no silicon channel, gate metal or fixed charge, and the layer was put at the interface by hand. The potentials have no explicit long-range electrostatics. PET-MAD's energies favour large dipoles more than r²SCAN's do, so it probably exaggerates differences between layers. The slab's free faces can set its gap. The melt's height is fixed by an assumed volume for each oxide, which the added thickness mostly repeats.", "note": "This is one small glass. Its step scatters from glass to glass by 0.6 to 1.2 V, depending on the layer, so only the mean of many is a prediction. A state's shares are as the DFT code divides it among the atoms, and another division would give other shares.", "zero_of_the_shifts": "The blank only adds HfO₂ to HfO₂, which should shift nothing, yet its vacuum step lies 0.26 ± 0.05 V from that of the stack with no layer, for an unknown cause. So the zero of these shifts is unsure by about that much, and those from the blank were mostly more negative than the measured ones. This layer's mean shift is negative from the blank and positive from the stack with no layer, so the calculation doesn't show which way it moves a threshold.", "threshold_shift_of_all_cells_V": {"mean": -0.229, "standard_error": 0.067, "cells": 128, "mean_from_the_stack_with_no_layer": 0.036}, "r2SCAN": {"vacuum_step_hafnia_less_silica_eV": -0.73, "slab_gap_eV": 4.454, "highest_filled_state_shares": {"O": 0.96, "Si": 0.0, "Hf": 0.04, "Y": 0.0, "Ga": 0.0}, "lowest_empty_state_shares": {"O": 0.62, "Si": 0.13, "Hf": 0.09, "Y": 0.09, "Ga": 0.07}, "threshold_shift_V": -0.639, "largest_force_left_eV_per_angstrom": 0.341, "dopants": {"Ga": {"effective_coordination_number": 4.32, "oxygen_bond_angstrom": 1.899, "share_of_its_oxygens_on_Si": 0.33, "share_of_its_oxygens_on_Hf": 0.56}, "Y": {"effective_coordination_number": 5.47, "oxygen_bond_angstrom": 2.254, "share_of_its_oxygens_on_Si": 0.43, "share_of_its_oxygens_on_Hf": 0.61}}, "Si_O_Si_bridges": 42, "oxygens_on_one_Si": 12, "O_O_bonds": 0}, "structure_from_the_learned_potentials": {"cell_angstrom": [10.5, 10.5, 29.0], "elements": "O O Si O O O O Si Si O O Si O O O Si O O Si Si Si O O Si O O O Si O O Si Si O O O O O Si Si O O O Si Si O O Si O O Si O O O O O O O O O Si O Si Si O O O O Si Si O O Si Hf O O O Hf Hf O O O Hf O Hf O Hf Hf O O Hf Hf O O O O Hf O O O O Hf Hf O Hf Hf O O O O O O O O O Hf Hf Hf Hf O O O O O Hf O O Hf O O O O Hf O O O Hf Hf O O O Hf O O O Y Y O Ga O O O O Y O O O O O O O Y Ga Y Y", "tags": "10001011101011000110110111110011001110110101000100010101111001010000100011221212111121222222212221121212211211221112122212211111111212221122122111111111111111111111", "positions_angstrom": [[0.522, 3.264, 10.664], [0.514, 7.755, 8.034], [7.578, 5.099, 6.072], [5.448, 2.96, 7.427], [8.831, 2.562, 14.349], [6.96, 9.418, 5.855], [5.607, 5.725, 20.132], [0.672, 7.088, 15.406], [2.96, 0.316, 9.637], [1.35, 4.02, 5.488], [0.221, 5.532, 15.329], [0.034, 3.964, 6.472], [1.653, 0.973, 10.379], [6.624, 0.324, 12.282], [3.249, 5.728, 5.718], [6.077, 6.374, 8.326], [7.47, 6.648, 5.499], [10.289, 5.851, 10.079], [1.19, 2.021, 11.487], [3.808, 7.034, 6.482], [6.608, 1.943, 11.68], [7.439, 3.163, 12.214], [5.039, 7.69, 5.654], [10.149, 1.646, 14.098], [2.019, 5.15, 11.516], [7.225, 1.739, 10.185], [5.035, 2.29, 11.937], [5.812, 6.692, 11.323], [6.71, 7.757, 7.759], [0.316, 5.029, 7.664], [7.891, 0.562, 9.284], [3.939, 2.319, 13.154], [4.504, 6.445, 7.856], [2.979, 3.756, 7.559], [5.866, 2.373, 16.389], [3.814, 10.119, 10.794], [2.755, 5.244, 16.194], [4.164, 3.02, 8.384], [0.402, 4.803, 11.191], [8.405, 0.536, 18.038], [4.05, 3.232, 5.236], [2.167, 6.099, 9.167], [5.555, 2.891, 5.82], [8.986, 9.211, 14.502], [9.461, 0.794, 8.666], [3.743, 1.508, 8.792], [9.966, 0.881, 7.137], [8.065, 9.778, 10.303], [0.534, 10.145, 6.824], [2.902, 4.169, 5.968], [2.411, 9.718, 8.564], [6.416, 6.275, 9.889], [6.595, 4.036, 5.308], [6.457, 6.039, 12.602], [0.008, 2.388, 6.86], [8.436, 9.002, 12.915], [6.161, 8.376, 11.577], [4.19, 6.463, 11.07], [4.056, 0.861, 13.89], [0.559, 6.25, 8.675], [9.084, 4.483, 5.907], [7.428, 9.465, 11.748], [1.488, 8.949, 7.478], [4.038, 4.113, 9.719], [8.576, 0.774, 6.327], [6.12, 1.372, 5.645], [6.996, 5.216, 7.608], [7.029, 0.372, 6.581], [3.156, 5.422, 10.28], [2.605, 8.134, 6.592], [6.599, 0.377, 8.206], [6.583, 7.89, 6.135], [1.966, 2.097, 18.34], [3.019, 9.072, 19.997], [6.576, 5.602, 23.756], [1.657, 0.354, 21.95], [1.97, 5.521, 18.23], [2.768, 9.101, 22.232], [5.813, 7.262, 18.049], [9.434, 3.852, 21.752], [5.802, 0.286, 17.91], [3.626, 7.252, 15.831], [8.072, 5.085, 14.8], [9.684, 3.765, 19.579], [4.134, 2.104, 23.721], [1.985, 9.178, 18.137], [0.182, 0.35, 23.338], [4.187, 0.354, 21.756], [9.382, 2.103, 23.712], [2.771, 2.103, 22.241], [8.018, 5.601, 22.229], [9.381, 5.606, 23.708], [6.578, 9.097, 23.757], [0.322, 5.703, 19.44], [1.325, 2.102, 23.764], [5.433, 0.348, 23.341], [4.184, 3.851, 21.757], [7.734, 8.828, 15.446], [6.017, 4.237, 18.112], [6.903, 3.849, 21.95], [4.496, 7.406, 19.652], [5.431, 7.348, 23.335], [3.181, 7.239, 18.054], [5.432, 3.85, 23.342], [8.02, 2.1, 22.234], [3.012, 5.606, 20.078], [0.99, 7.429, 16.971], [1.654, 3.852, 21.951], [3.414, 4.002, 18.228], [5.608, 9.108, 19.885], [9.432, 7.35, 21.745], [6.904, 0.35, 21.947], [8.29, 5.46, 20.086], [5.176, 5.807, 15.758], [6.994, 2.098, 18.171], [0.179, 3.851, 23.34], [4.54, 3.932, 16.417], [2.768, 5.603, 22.235], [1.324, 5.604, 23.758], [9.436, 0.355, 21.75], [0.309, 8.861, 19.326], [4.182, 7.349, 21.751], [6.577, 2.098, 23.761], [4.586, 0.321, 19.697], [8.304, 2.148, 20.08], [0.353, 2.112, 19.786], [9.739, 0.353, 19.504], [5.631, 2.138, 19.697], [0.791, 0.412, 17.99], [0.097, 1.428, 12.535], [3.076, 2.146, 20.088], [0.179, 7.351, 23.332], [8.387, 9.11, 20.049], [1.651, 7.352, 21.94], [4.134, 9.099, 23.707], [8.018, 9.1, 22.227], [4.646, 3.971, 19.787], [3.087, 2.322, 16.525], [6.902, 7.351, 21.939], [1.326, 9.098, 23.757], [9.574, 7.298, 19.644], [9.383, 9.102, 23.702], [4.132, 5.604, 23.712], [8.54, 3.515, 17.911], [1.891, 4.508, 14.222], [4.318, 0.619, 16.234], [2.069, 7.062, 14.501], [8.442, 4.134, 13.309], [9.734, 0.157, 14.641], [10.119, 4.776, 12.604], [8.372, 7.048, 18.082], [3.246, 0.371, 18.218], [7.171, 9.043, 18.125], [4.812, 8.128, 14.372], [0.723, 2.624, 14.862], [10.133, 8.086, 14.691], [3.124, 9.173, 16.333], [3.994, 3.551, 14.212], [2.45, 2.535, 12.439], [0.74, 3.782, 17.849], [6.726, 6.808, 14.649], [6.936, 5.833, 18.705], [4.481, 9.563, 12.721], [9.571, 3.882, 16.074]]}, "structure_after_r2SCAN": {"cell_angstrom": [10.5, 10.5, 29.0], "elements": "O O Si O O O O Si Si O O Si O O O Si O O Si Si Si O O Si O O O Si O O Si Si O O O O O Si Si O O O Si Si O O Si O O Si O O O O O O O O O Si O Si Si O O O O Si Si O O Si Hf O O O Hf Hf O O O Hf O Hf O Hf Hf O O Hf Hf O O O O Hf O O O O Hf Hf O Hf Hf O O O O O O O O O Hf Hf Hf Hf O O O O O Hf O O Hf O O O O Hf O O O Hf Hf O O O Hf O O O Y Y O Ga O O O O Y O O O O O O O Y Ga Y Y", "tags": "10001011101011000110110111110011001110110101000100010101111001010000100011221212111121222222212221121212211211221112122212211111111212221122122111111111111111111111", "positions_angstrom": [[0.535, 3.382, 10.345], [0.514, 7.755, 8.034], [7.578, 5.099, 6.072], [5.448, 2.96, 7.427], [8.761, 2.699, 14.059], [6.96, 9.418, 5.855], [5.804, 5.805, 19.473], [0.944, 7.243, 14.786], [2.921, 0.327, 9.607], [1.35, 4.02, 5.488], [0.508, 5.697, 14.598], [0.034, 3.964, 6.472], [1.515, 0.996, 10.102], [6.73, 0.44, 12.232], [3.249, 5.728, 5.718], [6.077, 6.374, 8.326], [7.47, 6.648, 5.499], [10.228, 5.961, 10.03], [1.067, 2.079, 11.161], [3.808, 7.034, 6.482], [6.535, 1.934, 11.517], [6.974, 3.28, 12.186], [5.039, 7.69, 5.654], [10.032, 1.769, 13.729], [1.923, 5.148, 11.502], [7.384, 1.818, 10.126], [4.914, 2.062, 11.439], [5.81, 6.733, 11.309], [6.71, 7.757, 7.759], [0.316, 5.029, 7.664], [7.904, 0.553, 9.266], [3.89, 2.11, 12.692], [4.504, 6.445, 7.856], [2.979, 3.756, 7.559], [6.014, 2.365, 15.814], [3.614, 10.073, 10.821], [2.89, 5.326, 15.65], [4.164, 3.02, 8.384], [0.291, 4.826, 11.06], [8.594, 0.584, 17.465], [4.05, 3.232, 5.236], [2.157, 6.102, 9.184], [5.555, 2.891, 5.82], [9.104, 9.279, 14.171], [9.461, 0.794, 8.666], [3.743, 1.508, 8.792], [9.966, 0.881, 7.137], [7.935, 9.74, 10.235], [0.534, 10.145, 6.824], [2.902, 4.169, 5.968], [2.411, 9.718, 8.564], [6.367, 6.259, 9.879], [6.595, 4.036, 5.308], [6.628, 6.09, 12.49], [0.008, 2.388, 6.86], [8.281, 8.909, 12.766], [5.958, 8.416, 11.496], [4.157, 6.44, 11.137], [3.895, 0.674, 13.462], [0.559, 6.25, 8.675], [9.084, 4.483, 5.907], [7.232, 9.493, 11.678], [1.488, 8.949, 7.478], [4.016, 4.129, 9.717], [8.576, 0.774, 6.327], [6.12, 1.372, 5.645], [6.996, 5.216, 7.608], [7.029, 0.372, 6.581], [3.127, 5.408, 10.299], [2.605, 8.134, 6.592], [6.599, 0.377, 8.206], [6.583, 7.89, 6.135], [2.14, 2.142, 17.759], [3.22, 9.129, 19.416], [6.783, 5.635, 23.16], [1.864, 0.387, 21.354], [2.141, 5.542, 17.708], [2.975, 9.134, 21.636], [5.905, 7.332, 17.262], [9.641, 3.885, 21.155], [5.982, 0.321, 17.344], [3.86, 7.239, 15.503], [8.164, 5.234, 14.591], [9.864, 3.807, 19.01], [4.341, 2.137, 23.124], [2.14, 9.243, 17.579], [0.389, 0.383, 22.741], [4.394, 0.387, 21.16], [9.59, 2.136, 23.115], [2.978, 2.136, 21.644], [8.225, 5.634, 21.632], [9.588, 5.639, 23.111], [6.784, 9.13, 23.16], [0.494, 5.764, 18.879], [1.532, 2.135, 23.168], [5.64, 0.381, 22.745], [4.392, 3.884, 21.16], [8.024, 8.903, 15.292], [6.204, 4.259, 17.511], [7.11, 3.882, 21.353], [4.694, 7.472, 19.069], [5.638, 7.382, 22.738], [3.314, 7.279, 17.559], [5.639, 3.883, 22.746], [8.227, 2.134, 21.638], [3.212, 5.601, 19.503], [1.189, 7.492, 16.381], [1.861, 3.885, 21.354], [3.597, 4.016, 17.635], [5.805, 9.126, 19.287], [9.639, 7.383, 21.149], [7.111, 0.383, 21.35], [8.468, 5.491, 19.497], [5.287, 5.738, 15.168], [7.189, 2.133, 17.57], [0.386, 3.884, 22.743], [4.721, 3.901, 15.823], [2.975, 5.636, 21.638], [1.531, 5.637, 23.162], [9.643, 0.388, 21.153], [0.477, 8.88, 18.736], [4.389, 7.382, 21.154], [6.784, 2.131, 23.164], [4.779, 0.37, 19.107], [8.505, 2.174, 19.493], [0.546, 2.161, 19.196], [9.921, 0.404, 18.925], [5.831, 2.181, 19.099], [0.959, 0.454, 17.423], [-0.1, 1.563, 12.146], [3.283, 2.201, 19.496], [0.386, 7.384, 22.735], [8.579, 9.142, 19.459], [1.858, 7.385, 21.343], [4.341, 9.132, 23.11], [8.225, 9.133, 21.63], [4.834, 4.002, 19.19], [3.196, 2.359, 15.917], [7.109, 7.384, 21.343], [1.533, 9.131, 23.16], [9.728, 7.339, 19.064], [9.59, 9.135, 23.106], [4.339, 5.637, 23.116], [8.726, 3.561, 17.353], [2.062, 4.288, 13.838], [4.474, 0.613, 15.674], [2.386, 7.461, 13.955], [8.15, 4.284, 13.042], [9.724, 0.261, 14.248], [9.856, 4.674, 12.32], [8.496, 7.043, 17.498], [3.418, 0.442, 17.65], [7.358, 9.115, 17.558], [5.084, 8.236, 14.175], [0.7, 2.66, 14.451], [10.354, 8.256, 14.152], [3.264, 9.222, 15.815], [4.134, 3.39, 13.683], [2.366, 2.477, 12.112], [0.92, 3.862, 17.291], [6.935, 6.986, 14.529], [7.103, 5.858, 18.065], [3.767, 9.082, 12.704], [9.747, 4.122, 15.568]]}, "run_times": ["melt and quench of 2 cells with the learned potential PET-MAD, 64 runs (164 atoms): 2,831 to 5,038 s each on 4 vCPUs (AMD EPYC, Intel Xeon).", "r²SCAN relaxation, 128 runs (164 atoms): 103 to 878 s each on 16 vCPUs (AMD EPYC, Intel Xeon).", "HSE06 single point, 4 runs (164 atoms): 434 to 702 s each on 16 vCPUs (AMD EPYC, Intel Xeon)."]}